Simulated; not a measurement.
{"formula": "Sc3RhIn3Sn2", "space_group": "P-62m", "property": "orbital make-up of the electronic states", "method": {"name": "r²SCAN, with Löwdin's projections of the states", "program": "our DFT code", "known_error": "In our tests on 61 crystals, our DFT code and VASP agreed within 0.05 eV on a centre and 1 point on a share nine times in ten, but another choice of orbitals often changes a share by 10 to 60% of itself, and typically moves a centre by 0.1 eV, or by 0.3 for an early metal's d and 0.7 for a metal's p."}, "notes": ["Our DFT code projects the states on free atoms' orbitals, made orthogonal by Löwdin's method, and our own script averages over energy, so counts and shares are approximate.", "A shell's centre is the mean energy of the middle 80% of its filled states, over all its element's atoms, and its marks are the means around their 10% and 90% points. Its count includes its share of the bonds, so a formally empty shell has one too.", "Energies are from the Fermi level, and states are counted down to −12 eV, or −17 for Sc 3d, In 5s, In 5p, Sn 5s and Sn 5p. A shell may have gaps between its marks, so its centre is a mean and needn't be a level. Weight in a distant band can pull a mark far out, and the centre too.", "Densities of states are of both spins, and are converged to about 5%, except beside narrow peaks and in dips. Those at the Fermi level are averaged over about 0.1 eV, so beside a steep edge they take in its tail.", "The rest of the states lies in shells that aren't named, such as most elements' outer s, or in no orbital, as between the atoms. Most metals' empty p shells aren't projected on, so their neighbours' counts and shares take in part of that weight.", "The d shell of Sc is wide enough to take in part of the neighbours' states, so its weight in the filled states and at the Fermi level can be too high.", "These states are calculated without spin–orbit coupling, which would split In 5p and Sn 5p."], "structure": {"cell": {"a": 7.359, "c": 4.205}, "sites": [["Sc", "3f", 0.3866, 0, 0], ["Rh", "1a", 0, 0, 0], ["In", "3g", 0.7603, 0, 0.5], ["Sn", "2d", "1/3", "2/3", 0.5]], "relaxed_in": "r²SCAN", "starting_structure": "a calculated one from the Alexandria database"}, "values": {"filled_shells": {"Sc 3d": {"electrons_per_atom": 1.8, "centre_eV": -1.97, "lower_mark_eV": -5.5, "upper_mark_eV": -0.3}, "Rh 4d": {"electrons_per_atom": 8.4, "centre_eV": -2.83, "lower_mark_eV": -4.2, "upper_mark_eV": -1.8}, "In 5s": {"electrons_per_atom": 1.1, "centre_eV": -6.6, "lower_mark_eV": -9.6, "upper_mark_eV": -2.4}, "In 5p": {"electrons_per_atom": 2.3, "centre_eV": -3.7, "lower_mark_eV": -8.3, "upper_mark_eV": -1.0}, "Sn 5s": {"electrons_per_atom": 1.3, "centre_eV": -8.28, "lower_mark_eV": -10.0, "upper_mark_eV": -4.1}, "Sn 5p": {"electrons_per_atom": 3.2, "centre_eV": -3.16, "lower_mark_eV": -6.6, "upper_mark_eV": -1.2}}, "states_at_the_fermi_level_per_eV_per_atom": 0.33, "mean_states_per_eV_per_atom_in_ranges_from_the_fermi_level": {"−1.5 to 0 eV": 0.44, "−0.3 to 0 eV": 0.31, "0 to 0.3 eV": 0.49, "0 to 1.5 eV": 0.78}, "shares_at_the_fermi_level_percent": {"Sc 3d": 65, "In 5p": 14, "Rh 4d": 7, "Sn 5p": 5, "In 5s": 2, "Sn 5s": 1, "the rest": 5}, "states_at_the_fermi_level_per_eV_per_atom_of_its_element": {"Sc 3d": 0.65, "Rh 4d": 0.22, "In 5s": 0.018, "In 5p": 0.14, "Sn 5s": 0.012, "Sn 5p": 0.08}}, "ground_state": {"method": "r²SCAN", "program": "our DFT code", "energy_above_hull_meV_per_atom": 30, "magnetic_order": "none"}, "notes_on_the_results": {"notes": ["Within 1.5 eV of the Fermi level the density of states, per eV and atom and averaged over about 0.1 eV, is highest (1.24) at the upper end of that range. Within 1.5 eV of the Fermi level it is lowest (0.25) at −0.35 eV."]}, "run_times": {"this_property": ["Our DFT code, r²SCAN single point with density of states (9 atoms, 324 k-points, 1,936-point k-mesh for the density of states): 30 s on 16 vCPUs (AMD EPYC)."]}}